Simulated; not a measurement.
{"formula": "Pr3RuO7", "space_group": "Amm2", "property": "Mössbauer parameters", "of": {"nucleus": "99Ru"}, "method": {"name": "r²SCAN", "program": "our DFT code", "known_error": "In our tests its isomer shifts missed 11 measured ones by 0.06 mm/s on average, of a range of 1.9."}, "notes": ["The parameters are for atoms at rest. Velocities are for the γ ray of 89.4 keV. The coupling is eQVzz, for the excited level's tabulated quadrupole moment Q of +231 mb (Stone, IAEA, INDC(NDS)-0833, 2021).", "The hyperfine field rests on the calculated magnetic order, leaves out its orbital and dipolar parts, which can be as large, and isn't given as a value. In our tests on two oxides, with parallel spins, it was 0.9 and 2.9 times the measured one.", "The isomer shift is against Ru metal, from the density at the nucleus by a straight line that is fitted to the measured shifts of 11 sites. Four of those are complex ions, which we calculated in salts of our own choice. We haven't compared this nucleus's calculated couplings with measured ones. Any hyperfine field from the 4f moments of Pr is left out.", "The gradients are those of the magnetic state, whose order, uneven filling of the orbitals or slight distortion can give a site a gradient or an asymmetry that the structure's symmetry forbids.", "The gradient at Ru depends on how its open d shell is filled, which spin–orbit coupling, left out here, can change. In our tests on four salts of Fe with nearly degenerate d orbitals, the splittings were mostly 1.6 to 3 times too large.", "The remaining notes are on the crystal's structure and ground state.", "Pr is calculated as trivalent, with its 4f electrons held in the core, so their moment and levels are left out. Its PAW file is pslibrary's, regenerated with an added f projector that was set by agreement with VASP.", "Pr's filled 4f level can really lie above the anions' bands, and narrow the gap greatly.", "r²SCAN can choose the wrong magnetic order, or give one to a crystal that really has none."], "caution": "The crystal's structure or ground state is in some doubt; see the notes after the results.", "structure": {"cell": {"a": 7.563, "b": 11.047, "c": 7.537}, "sites": [["Pr", "4c", 0.2476, 0, 0], ["Pr", "4d", 0, 0.2177, 0.3402], ["Pr", "4e", 0.5, 0.2241, 0.7189], ["Ru", "4c", 0.2515, 0, 0.533], ["O", "2a", 0, 0, 0.4578], ["O", "2b", 0.5, 0, 0.6184], ["O", "4d", 0, 0.1329, 0.058], ["O", "4e", 0.5, 0.1306, 0], ["O", "8f", 0.2107, 0.124, 0.7196], ["O", "8f", 0.2938, 0.1259, 0.3618]], "relaxed_in": "r²SCAN", "starting_structure": "a measured one from the Crystallography Open Database"}, "values": {"sites": {"Ru": {"isomer_shift_mm_per_s": 0.02, "quadrupole_coupling_mm_per_s": 0.68, "Vzz_1e21_V_per_m2": 8.72, "asymmetry": 0.09, "Vzz_axis": "towards a neighbouring O", "contact_hyperfine_field_T": null}}}, "ground_state": {"method": "r²SCAN", "program": "our DFT code", "energy_above_hull_meV_per_atom": 0, "magnetic_order_without_4f_moments": "antiferromagnetic"}, "notes_on_the_results": {"notes": ["At Ru the calculation gives a contact hyperfine field of size 48.5 T.", "By Löwdin's projections, Ru's d orbitals hold 5.96 electrons, and dxy + dx²−y² − (dxz + dyz)/2 − dz² is +0.04, with z along the axis of Vzz. These counts move charge from anions to cations, so they compare only between sites with like neighbours, and to about 0.03 electron. A positive imbalance makes Vzz more positive, but uneven p orbitals, which aren't counted, often outweigh it.", "The remaining notes are on the crystal's structure and ground state.", "The crystal's relaxation began in space group Cmcm with 22 atoms in the primitive cell, and didn't keep that symmetry.", "The pattern of the opposed spins is in doubt, since the order that was lowest in rougher runs seems to lack a change of structure by which the ground state gained.", "Without a U, the gap in r²SCAN of a compound with moments on an open d shell can be several times too narrow.", "The ground state leaves out spin–orbit coupling, which is strong on Ru, and can change or remove the moments, and with them the order and any gap."]}, "run_times": {"this_property": ["Our DFT code, r²SCAN single point with electric field gradients (44 atoms, 96 k-points, spin-polarised): 2.7 min on 16 vCPUs (AMD EPYC).", "Our DFT code, r²SCAN single point (44 atoms, 96 k-points, spin-polarised): 3.5 min on 16 vCPUs (AMD EPYC).", "Together these used 99 vCPU-minutes."]}}